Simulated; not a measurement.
{"formula": "GaP", "space_group": "F-43m", "property": "a dopant's or impurity's charge states, levels and formation energy", "of": {"defect": "interstitial As"}, "series": ["Guests between the atoms in GaP (F-43m)", "As between the atoms in different crystals"], "results": {"r²SCAN": {"method": {"name": "r²SCAN supercell at one k-point, searched from several starting structures in PBEsol, with more supplied afterwards, corrected for its size, and set against HSE06's band edges, with the energies of the states that are stable or nearly so from a larger supercell of 128 atoms", "program": "VASP 6.6.1 for the supercells and the alignment of the band edges, and our DFT code for the host's permittivities, gap in HSE06 and competing phases, with our own scripts for the search, the relaxations and the size correction", "known_error": "As it's run here, against 10 measured levels of interstitials (all in Si or Ge), this method was 0.08 eV off on average, or 7% of the gap (18% at worst), where guessing mid-gap is 27% off. Any that it didn't find in the gap (2) count as at its edge. That passed our mark. The tests of the method as it's run here weren't blind: the calculation, and our rules for which values count, were refined after results on those cases had been seen, though nothing was fitted to them. Formation energies were checked only for 8 interstitial 3d metals in Si, and were 0.43 eV (16%) from measured ones on average, and mostly too low.", "formation_energies": "They are VASP's, all raised by 0.01 eV, which is our DFT code's difference from it on single points at a charge of 0, each with its own elements. That is because VASP's PAW files here are lighter."}, "values": {"host_band_gap_in_HSE06_eV": 2.26, "stable_charges": [1, 0, -1], "transition_levels": [{"charges": "+1/0", "above_valence_band_eV": 1.03, "below_conduction_band_eV": 1.22}, {"charges": "0/-1", "above_valence_band_eV": 1.38, "below_conduction_band_eV": 0.88}], "formation_energy_with_fermi_level_at_valence_band_top_eV": {"+3": 3.29, "+2": 3.34, "+1": 3.03, "0": 4.06, "-1": 5.44, "-2": 8.34, "-3": 10.27}, "formation_energy_with_fermi_level_in_mid_gap_eV": 4.06, "growth_for_these_energies": {"favours_the_defect": "most", "chemical_potentials_from_elements_at_0_K_eV": {"As": 0.0}, "in_equilibrium_with": ["elemental As"]}, "unpaired_electrons": {"+1": 0, "0": 1, "-1": 0}, "capture_of_a_carrier": {"charge_before": 1, "captures": "electron", "zero_phonon_line_eV": 1.22, "relaxation_energy_eV": 0.7, "mean_phonon_energy_meV": null, "huang_rhys_factor": null, "classical_barrier_to_nonradiative_capture_eV": null, "emission_peak_if_radiative_eV": 0.52, "emission_width_at_300_K_eV": null}}, "bader_charges": {"method": "Bader's partition of r²SCAN's density in our DFT code, on VASP's structures and spins, in units of e. They are usually much smaller than formal charges.", "by_the_cell's_charge": {"+1": {"guest": -0.75, "nearest_neighbours": [{"element": "Ga", "count": 4, "mean_charge": 0.91, "in_the_perfect_crystal": 0.92}]}, "0": {"guest": -0.74, "nearest_neighbours": [{"element": "Ga", "count": 4, "mean_charge": 0.89, "in_the_perfect_crystal": 0.92}]}, "−1": {"guest": -0.76, "nearest_neighbours": [{"element": "Ga", "count": 4, "mean_charge": 0.89, "in_the_perfect_crystal": 0.92}]}}}, "second_code": {"method": "Our DFT code repeated the stable states in r²SCAN as single points on VASP's structures and spins, with its own PAW files and its own energies of the elements. It then searched each for a lower electronic state, with the spin free and the atoms held. The structures, the band edges, any change in a larger supercell and any hydrogen-like estimate are taken from the first calculation, so those aren't checked.", "levels_above_valence_band": {"(+1/0)": {"VASP_eV": 1.03, "dft_eV": 1.04, "difference_as_percent_of_the_gap": 0.2}, "(0/−1)": {"VASP_eV": 1.38, "dft_eV": 1.35, "difference_as_percent_of_the_gap": -1.1}}, "formation_energy_from_the_elements_in_mid_gap": {"VASP_eV": 4.05, "dft_eV": 4.06, "difference_as_percent": 0.3}, "search_by_charge": {"+1": "It found no state more than 0.05 eV lower.", "0": "It found no state more than 0.05 eV lower.", "−1": "It found no state more than 0.05 eV lower."}}, "g0w0": {"method": "Our DFT code ran G₀W₀ from r²SCAN, without spin–orbit coupling, on the host's own cell, with a k-mesh of 4×4×4, and on the defect's closed shells, with the supercell's 54 sites and one k-point. A closed shell's quasiparticle gives the level with the atoms held, and our own code corrects that for the cell's size, taking its charge as a point. VASP's energy of the relaxation that follows is added where an electron leaves, and subtracted where one arrives. A level that takes several electrons at once is the mean of its steps. These levels weren't converged in the cell's size or checked against measurements, and a d or f level can depend strongly on the functional from which G₀W₀ starts.", "host's_gap_eV": 2.4, "levels": {"(0/−1)": {"r²SCAN's_level_as_percent_of_HSE06's_gap": 61, "G₀W₀'s_level_above_its_valence_band_eV": 1.47, "as_percent_of_its_gap": 61, "steps": [{"from_charge": -1, "to_charge": 0, "G₀W₀'s_level_with_the_atoms_held_eV": 1.15, "r²SCAN's_relaxation_energy_eV": 0.28, "change_in_a_larger_supercell_eV": 0.04}]}}}}, "HSE06": {"method": {"name": "HSE06 supercell at one k-point, with the atoms relaxed from where r²SCAN left them after a search in PBEsol, and from the structures that were supplied afterwards, and corrected for its size, with r²SCAN's changes of energy in a larger supercell of 128 atoms", "program": "Our DFT code, after the semilocal runs in VASP 6.6.1, with our own scripts for the search, the relaxations and the size correction", "known_error": "As it's run here, against 9 measured levels of interstitials (all in Si or Ge), this method was 0.13 eV off on average, or 12% of the gap (28% at worst), where guessing mid-gap is 26% off. Any that it didn't find in the gap (2) count as at its edge. That missed our pass mark, since it lacked over a fifth of the levels. It gave no value for 1 more. The tests of the method as it's run here weren't blind: the calculation, and our rules for which values count, were refined after results on those cases had been seen, though nothing was fitted to them."}, "values": {"host_band_gap_eV": 2.26, "stable_charges": [1, 0, -1], "transition_levels": [{"charges": "+1/0", "above_valence_band_eV": 1.08, "below_conduction_band_eV": 1.18}, {"charges": "0/-1", "above_valence_band_eV": 1.36, "below_conduction_band_eV": 0.9}], "capture_of_a_carrier": {"charge_before": 1, "captures": "electron", "zero_phonon_line_eV": 1.18, "relaxation_energy_eV": 0.76, "mean_phonon_energy_meV": null, "huang_rhys_factor": null, "classical_barrier_to_nonradiative_capture_eV": null, "emission_peak_if_radiative_eV": null, "emission_width_at_300_K_eV": null}}, "second_code": {"method": "For a random sample, VASP repeated this study in HSE06 with its own PAW files, from the same structures of r²SCAN's and those that were supplied, which it relaxed. It shares the host's gap, the step from the supercell's k-point to the valence-band top, the permittivity and r²SCAN's changes in a larger supercell. It tried only the spins that those structures had, and made no search for a lower state.", "levels_above_valence_band": {"(+1/0)": {"dft_eV": 1.08, "VASP_eV": 1.09, "difference_as_percent_of_the_gap": 0.6}, "(0/−1)": {"dft_eV": 1.36, "VASP_eV": 1.38, "difference_as_percent_of_the_gap": 0.9}}, "formation_energy_from_the_elements_in_mid_gap": {"dft_eV": 4.11, "VASP_eV": 4.04, "difference_as_percent": -1.7}}}, "DD-RSH-CAM": {"method": {"name": "DD-RSH-CAM supercell at one k-point, with the atoms relaxed from where r²SCAN left them after a search in PBEsol, and from the structures that were supplied afterwards, and corrected for its size, with r²SCAN's changes of energy in a larger supercell of 128 atoms", "program": "Our DFT code, after the semilocal runs in VASP 6.6.1, with our own scripts for the search, the relaxations and the size correction", "known_error": "As it's run here, against 9 measured levels of interstitials (all in Si or Ge), this method was 0.23 eV off on average, or 20% of the gap (54% at worst), and mostly too high, where guessing mid-gap is 26% off. Any that it didn't find in the gap (2) count as at its edge. That missed our pass mark, since it lacked over a fifth of the levels. It gave no value for 1 more. The tests of the method as it's run here weren't blind: the calculation, and our rules for which values count, were refined after results on those cases had been seen, though nothing was fitted to them."}, "values": {"host_band_gap_eV": 2.31, "stable_charges": [3, 1, 0, -1], "further_charges_may_be_stable": true, "transition_levels": [{"charges": "+3/+1", "above_valence_band_eV": 0.01, "below_conduction_band_eV": 2.3}, {"charges": "+1/0", "above_valence_band_eV": 1.13, "below_conduction_band_eV": 1.18}, {"charges": "0/-1", "above_valence_band_eV": 1.38, "below_conduction_band_eV": 0.93}], "capture_of_a_carrier": {"charge_before": 1, "captures": "electron", "zero_phonon_line_eV": 1.18, "relaxation_energy_eV": 0.76, "mean_phonon_energy_meV": null, "huang_rhys_factor": null, "classical_barrier_to_nonradiative_capture_eV": null, "emission_peak_if_radiative_eV": null, "emission_width_at_300_K_eV": null}}, "second_code": {"method": "For a random sample, VASP repeated this study in DD-RSH-CAM with its own PAW files, from the same structures of r²SCAN's and those that were supplied, which it relaxed. It shares the host's gap, the step from the supercell's k-point to the valence-band top, the permittivity and r²SCAN's changes in a larger supercell. It tried only the spins that those structures had, and made no search for a lower state."}}}, "agreement": "The functionals r²SCAN, HSE06 and DD-RSH-CAM agree that this defect can turn positive (a donor level) or negative (an acceptor level), but not on its charges: in r²SCAN and HSE06 it is stable at a charge of +1, 0 and −1; in DD-RSH-CAM at +3, +1, 0 and −1. A level counts here however deep it is, and needn't dope the crystal. Further charges may be stable in DD-RSH-CAM. Of the levels that can be compared, (+1/0) differs most: r²SCAN, HSE06 and DD-RSH-CAM put it 46%, 48% and 49% of the way up their gaps, and differ by 3% of the gap. These results aren't independent: they share the structures that were supplied, the hybrids otherwise start from r²SCAN's structures and spins, or from each other's, and try no other charge, and r²SCAN takes HSE06's band edges.", "formation_energy_from_the_elements_in_mid_gap": {"about": "The guest comes from its element at 0 K, and any atom that it replaces returns to its own, so no compound limits their chemical potentials. The Fermi level is in the middle of HSE06's gap, and each method has its own lowest charge there. The elements have r²SCAN's structures and magnetic orders in each method, but for weak moments and moves worth under 0.05 eV, and any change that r²SCAN found in a larger supercell is added in each. Unless it's noted otherwise, the r²SCAN and rev-vdW-DF2 values are VASP's, shifted by our DFT code's difference from it on single points in r²SCAN. The HSE06 value comes from the same code and supercells as its levels, with no dispersion forces. The rev-vdW-DF2 value comes from single points in VASP on r²SCAN's structures and spins, at each charge within 0.5 eV of the lowest in r²SCAN. HSE06's and rev-vdW-DF2's formation energies haven't been checked against measurements.", "r²SCAN": {"program": "VASP, shifted towards our DFT code", "charge": 0, "energy_eV": 4.06}, "HSE06": {"program": "our DFT code", "charge": 0, "energy_eV": 4.11, "by_charge_with_fermi_level_at_valence_band_top_eV": {"+1": 3.03, "0": 4.11, "−1": 5.47}}, "rev-vdW-DF2": {"program": "VASP, shifted towards our DFT code", "charge": 0, "energy_eV": 3.87}, "agreement": {"on_the_sign": "they agree", "spread_eV": 0.24, "spread_as_percent_of_the_mean_size": 6}}, "explaining_quantities": {"about": "These are for the first supercell, and the charges that came out stable, except those whose energy is only an estimate. Each functional relaxes from the last one's structure, and stops once it's predicted to gain under 8 meV more (16 in r²SCAN, after its first step), so distances may be a few hundredths of an Å off its own minimum, or still the last one's. One k-point can split bonds that should be equal, by as much as 6% for a soft centre in a narrow gap, and so a splitting of that size doesn't show a real distortion. A guest's move off its site may be false too. Orbitals are Kohn–Sham ones at the supercell's one k-point, which misses the band edges, and count from that functional's own valence-band top with no correction for the cell's charge, so they aren't transition levels. The nearest atoms needn't all be bonded.", "host_band_edges_on_r²SCAN's_structure_with_the_mean_potentials_aligned": {"r²SCAN": {"valence_band_top_eV": 0.0, "conduction_band_bottom_eV": 1.85}, "HSE06": {"valence_band_top_eV": -0.25, "conduction_band_bottom_eV": 2.01}}, "host_static_permittivity_in_r²SCAN_principal_values": [11.4, 11.4, 11.4], "r²SCAN": {"moments_and_shares": "within VASP's atomic spheres", "by_charge": {"+1": {"nearest_atoms_Å": {"Ga": [2.4, 2.41, 2.43, 2.43]}, "largest_move_of_a_host_atom_Å": 3.09, "the_cell's_moment_μB": 0, "highest_filled_orbital": {"eV": -0.12, "percent_on_the_guest": 3}, "lowest_empty_orbital": {"eV": 1.5, "percent_on_the_guest": 1}}, "0": {"nearest_atoms_Å": {"Ga": [2.38, 2.42, 2.42, 2.44]}, "largest_move_of_a_host_atom_Å": 3.16, "the_cell's_moment_μB": 1, "moment_on_the_guest_μB": 0.02, "highest_filled_orbital": {"eV": 0.36, "percent_on_the_guest": 5}, "lowest_empty_orbital": {"eV": 1.09, "percent_on_the_guest": 4}}, "-1": {"nearest_atoms_Å": {"Ga": [2.37, 2.42, 2.43, 2.45]}, "largest_move_of_a_host_atom_Å": 3.13, "the_cell's_moment_μB": 0, "highest_filled_orbital": {"eV": 0.77, "percent_on_the_guest": 6}, "lowest_empty_orbital": {"eV": 2.27, "percent_on_the_guest": 1}}}}, "HSE06": {"moments_and_shares": "Hirshfeld's and Voronoi's, in our DFT code", "by_charge": {"+1": {"nearest_atoms_Å": {"Ga": [2.41, 2.41, 2.43, 2.43]}, "largest_move_of_a_host_atom_Å": 3.09, "the_cell's_moment_μB": 0, "highest_filled_orbital": {"eV": -0.12, "percent_on_the_guest": 3}, "lowest_empty_orbital": {"eV": 2.02, "percent_on_the_guest": 1}}, "0": {"nearest_atoms_Å": {"Ga": [2.39, 2.42, 2.42, 2.43]}, "largest_move_of_a_host_atom_Å": 3.13, "the_cell's_moment_μB": 1, "moment_on_the_guest_μB": 0.04, "highest_filled_orbital": {"eV": 0.41, "percent_on_the_guest": 4}, "lowest_empty_orbital": {"eV": 1.56, "percent_on_the_guest": 3}}, "-1": {"nearest_atoms_Å": {"Ga": [2.37, 2.42, 2.43, 2.45]}, "largest_move_of_a_host_atom_Å": 3.12, "the_cell's_moment_μB": 0, "highest_filled_orbital": {"eV": 0.81, "percent_on_the_guest": 5}, "lowest_empty_orbital": {"eV": 2.71, "percent_on_the_guest": 1}}}}, "DD-RSH-CAM": {"moments_and_shares": "Hirshfeld's and Voronoi's, in our DFT code", "by_charge": {"+3": {"nearest_atoms_Å": {"P": [2.4], "Ga": [2.5, 2.52, 2.53, 2.59]}, "largest_move_of_a_host_atom_Å": 2.38, "the_cell's_moment_μB": 0, "highest_filled_orbital": {"eV": -0.26, "percent_on_the_guest": 3}, "lowest_empty_orbital": {"eV": 1.48, "percent_on_the_guest": 6}}, "+1": {"nearest_atoms_Å": {"Ga": [2.41, 2.41, 2.43, 2.43]}, "largest_move_of_a_host_atom_Å": 3.08, "the_cell's_moment_μB": 0, "highest_filled_orbital": {"eV": -0.07, "percent_on_the_guest": 3}, "lowest_empty_orbital": {"eV": 2.12, "percent_on_the_guest": 1}}, "0": {"nearest_atoms_Å": {"Ga": [2.39, 2.42, 2.42, 2.43]}, "largest_move_of_a_host_atom_Å": 3.12, "the_cell's_moment_μB": 1, "moment_on_the_guest_μB": 0.04, "highest_filled_orbital": {"eV": 0.41, "percent_on_the_guest": 4}, "lowest_empty_orbital": {"eV": 1.62, "percent_on_the_guest": 3}}, "-1": {"nearest_atoms_Å": {"Ga": [2.37, 2.42, 2.43, 2.44]}, "largest_move_of_a_host_atom_Å": 3.12, "the_cell's_moment_μB": 0, "highest_filled_orbital": {"eV": 0.79, "percent_on_the_guest": 5}, "lowest_empty_orbital": {"eV": 2.77, "percent_on_the_guest": 1}}}}}, "structure": {"host": {"relaxed_in": "r²SCAN", "relaxed_by": "our DFT code", "cell": {"a": 5.452}, "sites": [["Ga", "4a", 0, 0, 0], ["P", "4c", 0.25, 0.25, 0.25]], "starting_structure": "a measured one from the Crystallography Open Database"}, "defect_in_r²SCAN": {"supercell_vectors_Å": [[-8.178, 0.0, 8.178], [0.0, 8.178, 8.178], [-8.178, 8.178, 0.0]], "the_16_nearest_atoms_from_the_guest_by_charge_Å": {"+1": [["Ga", 1.4, -1.36, 1.4], ["Ga", -1.41, -1.34, -1.41], ["Ga", 1.46, 1.34, -1.4], ["Ga", -1.4, 1.34, 1.46], ["P", -0.79, 3.0, -0.78], ["P", 0.0, 2.58, -2.77], ["P", -2.78, 2.58, 0.0], ["P", -0.04, -2.65, 2.74], ["P", 2.74, -2.65, -0.04], ["P", -0.01, -2.65, -2.76], ["P", -2.76, -2.65, -0.01], ["P", 2.71, 0.08, 2.71], ["P", 2.69, 2.83, -0.05], ["P", -0.05, 2.83, 2.69], ["P", -2.77, 0.02, -2.77], ["P", -2.8, 0.06, 2.76]], "0": [["Ga", -1.37, -1.37, -1.39], ["Ga", 1.42, -1.37, 1.41], ["Ga", 1.38, 1.34, -1.47], ["Ga", -1.36, 1.45, 1.41], ["P", 1.96, 2.4, 0.83], ["P", -2.7, -2.65, 0.04], ["P", -2.71, 0.03, -2.72], ["P", 0.01, -2.7, -2.73], ["P", 0.01, -2.7, 2.75], ["P", -2.7, 0.06, 2.75], ["P", 2.75, -2.71, 0.01], ["P", -2.71, 2.77, 0.02], ["P", 0.02, 2.78, -2.71], ["P", 2.75, -0.04, -2.77], ["P", 2.76, -0.02, 2.78], ["P", -0.03, 2.79, 2.8]], "-1": [["Ga", -1.38, -1.37, -1.36], ["Ga", 1.4, -1.35, 1.44], ["Ga", -1.34, 1.45, 1.43], ["Ga", 1.42, 1.44, -1.38], ["P", 1.91, 2.38, 0.89], ["P", -2.72, -2.62, 0.07], ["P", -2.72, 0.04, -2.69], ["P", 2.7, -0.03, -2.72], ["P", -0.02, -2.72, -2.71], ["P", 2.73, -2.71, 0.05], ["P", -0.01, -2.68, 2.78], ["P", 0.01, 2.79, -2.67], ["P", -2.71, 2.79, 0.05], ["P", -2.71, 0.09, 2.79], ["P", 0.02, 2.78, 2.79], ["P", 2.77, -0.02, 2.81]]}}}, "notes": {"on all the methods": ["Charges from +3 to −3 were calculated, in a supercell of 54 atoms whose images lie 11.6 Å apart. There, at one mean-value k-point, away from Γ, VASP relaxed 131 defect structures with PBEsol, and then, with r²SCAN, the best at each charge that the defect held. A relaxation stops, often at its first step in the second functional, once it is predicted to gain under 4 meV more in the first or 8 meV in the second (16 after its first step), and that gain is counted. One that runs out of steps may have up to 50 meV left. The size correction (after Kumagai and Oba) uses a static permittivity of 11.4. Of the structures in PBEsol, 84 began from random places, at charges of +3, +2, +1, 0, −1, −2 and −3, and twelve of these came to no usable end. Where PBEsol left other forms near the best there, the lowest few were relaxed in r²SCAN too. Last, six in PBEsol began from the best structure of a nearby charge, which led to a lower state at a charge of 0 and −1. That stage, with its finds carried to nearby charges, lowered the first supercell's own state by 0.21 eV at 0 and 0.26 eV at −1. After all that, one more structure was supplied, since other runs of ours suggested a lower state or a further stable charge. At +1 there was one that we had reached by relaxations, at this charge or others, from a structure that a separate search of ours by DFT had found for the same defect in another supercell. That one was relaxed in r²SCAN in the first supercell and, if it was sound there, in the larger one, which decides. That lowered r²SCAN's own state by 0.43 eV at +1. Each form that we had reached so was also tried in PBEsol at any nearby charge where it seemed promising, and only the best were supplied.", "But for what was supplied, only its likeliest places and some random ones were calculated, so a lower one may have been missed.", "A guest that takes a host atom's site, and leaves that atom between the others, can count as this defect too, but the search often misses such forms. The values aren't compared with those of the two as separate defects, which may cost less.", "Only the nearest neighbours are listed, so longer bonds may be left out.", "Every value leaves out spin–orbit coupling, which in r²SCAN narrows the host's gap by 0.03 eV (1%).", "The host was relaxed with its symmetry kept. On a coarser k-mesh that both codes took, VASP's gap with the supercell's PAW files differs from our DFT code's in HSE06 by +0.000 eV (+0.0%), and in DD-RSH-CAM by +0.011 eV (+0.5%).", "DD-RSH-CAM's share of exact exchange comes from the electronic permittivity in r²SCAN, and wasn't made self-consistent. Fitted to the screening in the random-phase approximation on r²SCAN's bands, its inverse range is 1.25 Å⁻¹.", "The search can still miss a lower structure. In 91 settled defects of a random sample, twelve further random starting structures at each charge that they held lowered the least energy at some Fermi level by over 0.1 eV in 11, in r²SCAN's first supercell. The median of those falls was 0.4 eV (17% of the gap), and the largest 1.9 eV. Counting unstable charges too, 27 of 424 states fell by over 0.1 eV. This record's values include no such further random structures.", "At a charge of 0 and −1, the search's last stage replaced its earlier state, for a gain of under 0.5 eV. That earlier state could still be the lower in a larger supercell or a hybrid.", "To scale any error here, 0.1 eV is 4.4% of this crystal's gap in HSE06. The tests and other runs of ours that the methods' notes cite mostly used earlier builds of the programs."], "on r²SCAN": ["Aligned by the mean electrostatic potential, HSE06's valence-band top lies 0.25 eV below r²SCAN's, and its conduction-band bottom 0.16 eV above r²SCAN's, whose gap is 1.85 eV with the supercell's settings. Unless it is said below, a deep level stays put while those edges move, so its depth changes by that edge's shift.", "With r²SCAN, VASP also relaxed the states that are stable or nearly so in a larger supercell, of 128 atoms whose images lie 15.4 Å apart, and corrected them likewise. That changed their energies by +0.15 eV at +3, +0.14 eV at +2, −0.07 eV at +1, +0.01 eV at 0 and +0.04 eV at −1. The results include those changes, while the structures and the relaxation that follows a capture are the first cell's. Any other charge takes the change of the nearest one that was repeated. Counting from the valence-band top, the first cell alone gave (+1/0) at 0.96 eV; (0/−1) at 1.34 eV.", "At a charge of −1, it has 4 Ga at 2.37 to 2.45 Å, and one P atom has moved 3.1 Å away from it, and two P have formed a bond of 2.32 Å. At a charge of 0, with one unpaired electron and 65% of the atoms' spin on two P, it has 4 Ga at 2.38 to 2.44 Å, and one P atom has moved 3.2 Å away from it, and two P have formed a bond of 2.15 Å. At a charge of +1, it has 4 Ga at 2.40 to 2.43 Å, and one P atom has moved 3.1 Å away from it, and two P have formed a bond of 2.18 Å.", "At a charge of +3 it or the atoms near it can rearrange, but the best such structure that was found misses being stable by 0.26 eV where it comes nearest: it has 1 P at 2.41 Å and 4 Ga at 2.50 to 2.58 Å, and one P atom has moved 2.4 Å away from it, and two P have formed a bond of 2.29 Å.", "At a charge of +1 the defect can capture an electron from the conduction-band bottom, which frees 1.22 eV. The atoms then move, by 11.9 amu^½ Å in mass-weighted distance, and give 0.70 eV to phonons, so the emission peaks at 0.52 eV. Of that relaxation, 0.03 eV is the correction for the cell's size, mostly for the ions' polarisation beyond it. The motion and its forces are only those within the cell. Any error in HSE06's gap passes into these energies. So this capture's relaxation may include a step from one well to another, which one pair of parabolas doesn't describe, and no phonon energy, Huang–Rhys factor, barrier or width is given. In our tests of an earlier version of this method in GaN, emission peaks were 0.15 to 0.9 eV too low, or 4 to 26% of its gap.", "These further numbers aren't settled. At a charge of −2 the search for a trapped hole found one that is bound by 1.94 eV, but only 21% of it lies on its leading atom.", "The size correction reaches 1.7 eV in the first supercell, so the energy at a charge of +3 is less sure.", "The chemical potentials rest on energies at 0 K in r²SCAN, by our DFT code, of the elements, the host and any competing phases, each relaxed within its symmetry and searched for lower magnetic states in small cells. Those phases were picked from lists of known and predicted crystals by earlier calculations and learned potentials' estimates, so one may have been missed. Unmeasured cells that seem to be only the host with a little of the guest weren't counted.", "At a charge of +1, 0 and −1 it has in effect taken one P's site in the first supercell, so the atom without a site is the host's."], "on HSE06": ["Our DFT code then relaxed the perfect cell and eight of the defect's structures in HSE06, on the same lattice. The perfect cell's atoms hardly moved. The valence-band top is the perfect cell's highest level, moved by HSE06's step from its k-point to the true top, and the gap of 2.3 eV is HSE06's by our DFT code.", "At each structure's end our DFT code searched for a lower electronic state, with the net spin free. The atoms were held in that search, so it can miss a state that is lower only once they have moved. For the states that count it found none more than 0.03 eV lower.", "Last, this hybrid relaxed the defect straight from each supplied structure. At +1 that gave the state that counts, whose gain on relaxing is from there.", "With r²SCAN, VASP also relaxed the states that are stable or nearly so in a larger supercell, of 128 atoms whose images lie 15.4 Å apart, and corrected them likewise. That changed their energies by +0.15 eV at +3, +0.14 eV at +2, −0.07 eV at +1, +0.01 eV at 0 and +0.04 eV at −1. HSE06 wasn't run in that cell, and its energies at those charges are given the same changes. Any other charge takes the change of the nearest one that was repeated.", "As the Fermi level rises through the gap, the defect's charge goes from +1 to 0, then −1. (+1/0) lies 1.08 eV above the valence-band top and 1.18 eV below the conduction-band bottom. (0/−1) lies 1.36 eV above the valence-band top and 0.90 eV below the conduction-band bottom.", "Counting from the valence-band top, the study from r²SCAN's energies, in the same gap, has (+1/0) at 1.04 eV; (0/−1) at 1.38 eV.", "At a charge of −1, it has 4 Ga at 2.37 to 2.45 Å, and one P atom has moved 3.1 Å away from it, and two P have formed a bond of 2.29 Å. At a charge of 0, with one unpaired electron and 56% of the atoms' spin on two P, it has 4 Ga at 2.39 to 2.43 Å, and one P atom has moved 3.1 Å away from it, and two P have formed a bond of 2.14 Å. At a charge of +1, it has 4 Ga at 2.42 Å, and one P atom has moved 3.1 Å away from it, and two P have formed a bond of 2.18 Å.", "At a charge of +3 it can rearrange, but the best such structure that was found misses being stable by 0.25 eV where it comes nearest: it has 1 P at 2.40 Å and 4 Ga at 2.50 to 2.59 Å, and one P atom has moved 2.4 Å away from it, and two P have formed a bond of 2.29 Å.", "The defect's own relaxation in HSE06 gained 0.01 eV at +3, 0.03 eV at +2, 0.00 eV at +1, 0.02 eV at 0, 0.02 eV at −1, 0.02 eV at −2 and 0.01 eV at −3.", "At a charge of +1 the defect can capture an electron from the conduction-band bottom, which frees 1.18 eV. The atoms then move, by 12.1 amu^½ Å in mass-weighted distance, and give 0.76 eV to phonons, so the emission peaks at 0.42 eV. Of that relaxation, 0.03 eV is the correction for the cell's size, mostly for the ions' polarisation beyond it. The motion and its forces are only those within the cell. Any error in HSE06's gap passes into these energies. So this capture's relaxation may include a step from one well to another, which one pair of parabolas doesn't describe, and no phonon energy, Huang–Rhys factor, barrier or width is given. By these energies so much of what the capture frees goes to phonons that it would hardly give light, so its peak is only for information. This hybrid's light, as it's calculated here, wasn't checked against measurement.", "The search can miss holes that are trapped on separate anions, and the hybrid was given a further start for them only where its notes say so, on one choice of atoms. So a state with several holes may lie lower than any here, by some tenths of an eV or more, which would move or add levels on the valence band's side.", "At a charge of +1, 0 and −1 it has in effect taken one P's site in the first supercell, so the atom without a site is the host's."], "on DD-RSH-CAM": ["Our DFT code then relaxed the perfect cell and eight of the defect's structures in DD-RSH-CAM, on the same lattice. The perfect cell's atoms hardly moved. The valence-band top is the perfect cell's highest level, moved by DD-RSH-CAM's step from its k-point to the true top, and the gap of 2.3 eV is DD-RSH-CAM's by our DFT code. DD-RSH-CAM's share of exact exchange falls from 100% at short range to 11% at long range, which is the inverse of the crystal's electronic permittivity, and is half way between at 0.4 Å.", "At each structure's end our DFT code searched for a lower electronic state, with the net spin free. The atoms were held in that search, so it can miss a state that is lower only once they have moved. For the states that count it found none more than 0.03 eV lower.", "Last, this hybrid relaxed the defect straight from each supplied structure. At +1 that gave the state that counts, whose gain on relaxing is from there.", "With r²SCAN, VASP also relaxed the states that are stable or nearly so in a larger supercell, of 128 atoms whose images lie 15.4 Å apart, and corrected them likewise. That changed their energies by +0.15 eV at +3, +0.14 eV at +2, −0.07 eV at +1, +0.01 eV at 0 and +0.04 eV at −1. DD-RSH-CAM wasn't run in that cell, and its energies at those charges are given the same changes. Any other charge takes the change of the nearest one that was repeated.", "As the Fermi level rises through the gap, the defect's charge goes from +3 to +1, then 0, then −1. (+3/+1) lies 0.01 eV above the valence-band top and 2.30 eV below the conduction-band bottom. It takes more than one electron at once (negative U), and there the charge +2 lies 0.17 eV higher. (+1/0) lies 1.13 eV above the valence-band top and 1.18 eV below the conduction-band bottom. (0/−1) lies 1.38 eV above the valence-band top and 0.93 eV below the conduction-band bottom.", "Counting from the valence-band top, the study from r²SCAN's energies, in HSE06's gap of 2.3 eV, has (+1/0) at 1.04 eV; (0/−1) at 1.38 eV. That puts (+1/0) 1.22 eV and (0/−1) 0.88 eV below HSE06's conduction-band bottom.", "At a charge of −1, it has 4 Ga at 2.37 to 2.44 Å, and one P atom has moved 3.1 Å away from it, and two P have formed a bond of 2.30 Å. At a charge of 0, with one unpaired electron and 56% of the atoms' spin on two P, it has 4 Ga at 2.39 to 2.43 Å, and one P atom has moved 3.1 Å away from it, and two P have formed a bond of 2.15 Å. At a charge of +1, it has 4 Ga at 2.42 Å, and one P atom has moved 3.1 Å away from it, and two P have formed a bond of 2.18 Å. At a charge of +3, it has 1 P at 2.40 Å and 4 Ga at 2.50 to 2.59 Å, and one P atom has moved 2.4 Å away from it, and two P have formed a bond of 2.29 Å.", "At a charge of −3 it can rearrange, but the best such structure that was found misses being stable by 0.41 eV where it comes nearest: it has 3 Ga at 2.33 to 2.50 Å and 1 P at 2.43 Å, and one P atom has moved 1.5 Å away from it, and two P have formed a bond of 2.30 Å.", "The defect's own relaxation in DD-RSH-CAM gained 0.01 eV at +3, 0.04 eV at +2, 0.02 eV at +1, 0.03 eV at 0, 0.02 eV at −1, 0.03 eV at −2 and 0.03 eV at −3.", "At a charge of +1 the defect can capture an electron from the conduction-band bottom, which frees 1.18 eV. The atoms then move, by 12.2 amu^½ Å in mass-weighted distance, and give 0.76 eV to phonons, so the emission peaks at 0.41 eV. Of that relaxation, 0.03 eV is the correction for the cell's size, mostly for the ions' polarisation beyond it. The motion and its forces are only those within the cell. Any error in DD-RSH-CAM's gap passes into these energies. So this capture's relaxation may include a step from one well to another, which one pair of parabolas doesn't describe, and no phonon energy, Huang–Rhys factor, barrier or width is given. By these energies so much of what the capture frees goes to phonons that it would hardly give light, so its peak is only for information. This hybrid's light, as it's calculated here, wasn't checked against measurement.", "That near the valence-band top, and at so high a charge, (+3/+1) may not lie in the gap at all, given the error of the correction for the cell's size. The study stops at a charge of +3, though the defect may have more electrons to lose. So a level may be missing where the Fermi level is low.", "The search can miss holes that are trapped on separate anions, and the hybrid was given a further start for them only where its notes say so, on one choice of atoms. So a state with several holes may lie lower than any here, by some tenths of an eV or more, which would move or add levels on the valence band's side.", "At a charge of +3, +1, 0 and −1 it has in effect taken one P's site in the first supercell, so the atom without a site is the host's."]}, "run_times": ["HSE06 single point, with a search for lower states, in our DFT code (54 atoms): 87 s on 8 vCPUs (AMD EPYC).", "HSE06 relaxation, with a search for lower states, in our DFT code, 8 runs (54 to 55 atoms): 44 to 712 s each on 8 vCPUs (AMD EPYC, Intel Xeon).", "HSE06 band edges of the host in our DFT code (2 atoms): 6 s on 16 vCPUs (AMD EPYC).", "DD-RSH-CAM single point, with a search for lower states, in our DFT code (54 atoms): 125 s on 8 vCPUs (AMD EPYC).", "DD-RSH-CAM relaxation, with a search for lower states, in our DFT code, 8 runs (54 to 55 atoms): 57 to 743 s each on 8 vCPUs (AMD EPYC, Intel Xeon).", "DD-RSH-CAM band edges of the host in our DFT code (2 atoms): 6 s on 16 vCPUs (AMD EPYC).", "HSE06 relaxation, with a search for lower states, in our DFT code, 2 runs (55 atoms): 12 to 16 s each on one H100.", "HSE06 single point, with a search for lower states, in our DFT code (55 atoms): 11 s on one H100.", "DD-RSH-CAM relaxation, with a search for lower states, in our DFT code, 2 runs (55 atoms): 17 to 21 s each on one H100.", "DD-RSH-CAM single point, with a search for lower states, in our DFT code (55 atoms): 15 s on one H100.", "HSE06 single point of a reference in our DFT code (2 atoms): 28 s on 8 vCPUs (AMD EPYC).", "r²SCAN single point, with a search for lower states, in our DFT code, 4 runs (54 to 55 atoms): 23 to 192 s each on 8 vCPUs (AMD EPYC, AMD EPYC 9755, Intel Xeon).", "r²SCAN single point of a reference in our DFT code (2 atoms): 5 s on 8 vCPUs (AMD EPYC).", "G₀W₀ of the host in our DFT code (2 atoms): 15 s on 16 vCPUs (AMD EPYC).", "G₀W₀ of a doped supercell in our DFT code (55 atoms): 45 s on 16 vCPUs (AMD EPYC)."]}